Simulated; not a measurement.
{"formula": "BaO", "space_group": "P6_3/mmc", "property": "surface energy and band edges", "of": {"face": "(1 0 -1 0)", "termination": "BaO, with BaO at 1.30 Å beneath it as cut"}, "method": {"name": "r²SCAN+rVV10 on a slab, with HSE06 for the band edges that are marked so", "program": "dft", "known_error": "In our tests on ten faces, ionisation energies were on average 0.4 eV off in HSE06 and 0.8 in r²SCAN, and up to 1.1 and 1.7 too low (MgO), and seven faces' affinities 0.3 and 0.4 eV off on average, and up to 0.9 and 1.2; the surface energy is untested."}, "notes": ["The band edges are the crystal's own, and leave out the face's states in the gap.", "The cut breaks 8.0 Ba–O (2.61 Å) bonds per nm², for the two new faces together.", "The slab is bare and stoichiometric. A learned potential (PET-OMat) chose its cut and starting positions, from which r²SCAN+rVV10 relaxed it, with its middle held. A reconstruction may have been missed.", "The remaining notes are on the crystal's structure and ground state.", "The gap in r²SCAN+rVV10 is typically 20 to 30% too narrow, by our tests."], "caution": "Some of these results are doubtful; see the notes after them.", "structure": {"cell": {"a": 4.519, "c": 5.552}, "sites": [["Ba", "2c", "1/3", "2/3", 0.25], ["O", "2d", "1/3", "2/3", 0.75]], "relaxed_in": "r²SCAN+rVV10", "starting_structure": "a calculated one from the Materials Project", "slab": {"atoms": 24, "thickness_A": 23.5, "surface_cell": {"a": 4.52, "b": 5.55, "gamma": 90.0}}}, "values": {"surface_energy_J_per_m2": 0.6, "ionisation_energy_eV": 3.1, "electron_affinity_eV": 0.71, "ionisation_energy_hse06_eV": 3.65, "electron_affinity_hse06_eV": 0.16, "gap_at_face_eV": 2.0, "filled_surface_states_above_valence_top_eV": 0.17, "empty_surface_states_below_conduction_bottom_eV": 0.22, "tensile_surface_stress_averaged_over_directions_N_per_m": 1.2, "outer_atoms_move_out_from_slab_middle_A": {"Ba": 0.04, "O": -0.18}}, "measured": ["Measured on BaO (Fm-3m): electron affinity 1 eV (single crystal, approximate value, optical).", "Measured on BaO (Fm-3m): electron affinity 1.3 eV.", "Measured on BaO (Fm-3m): ionisation energy 5 eV (photoemission threshold)."], "ground_state": {"method": "r²SCAN+rVV10", "program": "dft", "energy_above_hull_meV_per_atom": 69, "magnetic_order": "none"}, "notes_on_the_results": {"notes": ["The lowest of the face's empty states lies only 0.94 eV under the vacuum level, and so may reach well outside the face.", "The remaining notes are on the crystal's structure and ground state.", "The crystal's relaxation began in space group P6_3mc with 4 atoms in the primitive cell, and ended within 0.03 Å of the higher symmetry of space group P6_3/mmc.", "The crystal lies 69 meV per atom above another structure of this formula, a measured one (COD 9008599) in space group Fm-3m."]}, "run_times": {"this_property": ["The learned potential PET-OMat, first guess at the structure, which DFT may not use (4 atoms): 10 s on 4 vCPUs (AMD EPYC).", "The learned potential PET-OMat, screening and relaxations of candidate slabs, 3 runs (at most 128 atoms): from 17 s (1 face) to 80 s (13 faces) on 16 vCPUs (Intel Xeon), summing to 2.0 min.", "r²SCAN+rVV10 relaxation in a fixed cell (12 atoms, 16 k-points, cell with vacuum, 5 steps): 12 s on 4 vCPUs (AMD EPYC).", "r²SCAN+rVV10 relaxation in a fixed cell, 5 runs (cell with vacuum): from 7 s (16 atoms, 16 k-points, 5 steps) to 17 s (40 atoms, 9 k-points, 4 steps) on 16 vCPUs, summing to 62 s.", "r²SCAN+rVV10 single point, 11 runs: from 4 s (4 atoms, 5×5×5 k-mesh) to 32 s (28 atoms, 12 k-points, cell with vacuum) on 4 vCPUs (AMD EPYC), summing to 2.6 min.", "r²SCAN+rVV10 single point (40 atoms, 12 k-points, cell with vacuum): 21 s on 16 vCPUs (AMD EPYC).", "r²SCAN+rVV10 single point with band energies, 3 runs (cell with vacuum): from 7 s (16 atoms, 25 k-points, bands at 12 k-points) to 32 s (40 atoms, 12 k-points, bands at 22 k-points) on 16 vCPUs (AMD EPYC), summing to 63 s.", "r²SCAN+rVV10 single point with band energies (4 atoms, 100 k-points, bands at 1 k-point): 5 s on 4 vCPUs (AMD EPYC).", "HSE06 single point with band energies (4 atoms, 100 k-points, bands at 1 k-point): 9 s on 16 vCPUs (AMD EPYC).", "HSE06 single point, 3 runs (cell with vacuum): from 10 s (12 atoms, 9 k-points) to 37 s (28 atoms, 6 k-points) on 16 vCPUs (AMD EPYC), summing to 62 s.", "Together these used 1.7 vCPU-hours.", "These runs were for 3 cuts of its faces together."]}}